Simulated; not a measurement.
{"formula": "Fe2Al3", "space_group": "I4/mmm", "property": "magnetic ordering temperature, exchange couplings and magnons", "method": {"name": "r²SCAN linear response, with a classical Monte Carlo", "program": "The DFT code and UppASD 6.0.2"}, "notes": ["The spins are turned slightly, with all the electrons free to relax, and the energy is mapped on E = −Σ J e·e over pairs of unit vectors, so a positive J favours parallel spins.", "The Curie–Weiss temperature is much rougher than an ordering temperature, and can have the wrong sign where couplings compete.", "A coupling's neighbours are the number of such pairs that an atom of its first site has, on average.", "The remaining notes are on the crystal's structure and ground state.", "r²SCAN puts the magnetic metals Cr, Fe and Co too low in energy beside many of their compounds, so one that has been made can seem unstable, most of all where that element is among its competing phases.", "r²SCAN can give a metal moments that are too large, or that the real one lacks, and can choose the wrong order."], "caution": "Some of these results are doubtful; see the notes after them.", "values": {"neel_temperature_K": 280, "mean_field_temperature_K": 692, "curie_weiss_temperature_K": -1240, "model_keeps_the_order": true, "magnon_bandwidth_meV": 322, "fastest_magnon_speed_km_per_s": 98, "mean_spins_with_what_they_induce_μB": {"Fe": 1.02}, "chief_couplings": [{"pair": "Fe–Fe", "distance_Å": 2.88, "neighbours": 1, "spins": "opposed", "J_meV": -30.3}, {"pair": "Fe–Fe", "distance_Å": 2.96, "neighbours": 4, "spins": "opposed", "J_meV": -54.2}, {"pair": "Fe–Fe", "distance_Å": 4.13, "neighbours": 4, "spins": "parallel", "J_meV": -4.8}, {"pair": "Fe–Fe", "distance_Å": 4.18, "neighbours": 4, "spins": "parallel", "J_meV": -9.2}, {"pair": "Fe–Fe", "distance_Å": 4.71, "neighbours": 4, "spins": "half opposed", "J_meV": -2.0}, {"pair": "Fe–Fe", "distance_Å": 5.91, "neighbours": 4, "spins": "parallel", "J_meV": -4.9}]}, "structure": {"cell": {"a": 2.956, "c": 14.215}, "sites": [["Fe", "4e", 0, 0, 0.3987], ["Al", "2a", 0, 0, 0], ["Al", "4e", 0, 0, 0.1894]], "relaxed_in": "r²SCAN", "starting_structure": "a calculated one from the Alexandria database"}, "ground_state": {"method": "r²SCAN", "program": "dft", "energy_above_hull_meV_per_atom": 56, "magnetic_order": "antiferromagnetic"}, "notes_on_the_results": {"notes": ["The state that began with all its spins parallel has lost its moments, and lies 38 meV per spin above this order in r²SCAN, which is far less than parallel spins do in the model. So its spins don't follow the model, and none of these values can be relied on.", "In this calculation it is a metal.", "All of one atom's couplings add up to: Fe +179 meV. In such a sum each counts as positive where it favours this order. The model fades them out between 12 and 24 Å, and each sum is of the faded ones, though the chief couplings are given whole. In the model, parallel spins lie 250 meV per spin above this order, with the structure held.", "This order isn't quite stable in the model, but cooling it in UppASD finds nothing that is lower by a thousandth of its energy.", "In one direction its order has next to no stiffness, since its layers or chains are hardly coupled or since couplings cancel, and a lone layer or chain of such spins never quite orders. So the Monte Carlo's figure is only an estimate: the temperature at which the order spreads across the finite sample that was simulated, or across one of its layers. Whether and where the real crystal orders would depend on its anisotropy and on quantum fluctuations, which are left out. Couplings that oppose this order cancel 42% of those that favour it. The Monte Carlo's figure is sensitive to errors in that share.", "The magnons are from linear spin-wave theory without anisotropy. The long waves' speed in the slowest direction couldn't be settled. The higher magnons would be broadened by the electrons' spin flips. The model holds these small moments at a fixed size, so its magnons may be far off.", "The response is on a k-mesh of 768 points, with a smearing of 0.1 eV.", "Moments this small change their size as they turn, which the model leaves out, so the temperatures may be wrong by a factor of two or more.", "A metal's distant couplings converge slowly. In our test on 142 metals of up to 16 atoms, by the force theorem, a k-mesh 1.5 times as fine, with the couplings faded out by 36 Å, changed the mean-field temperature by a median 1%. It changed those stiffnesses and magnon speeds that we would give as values by a median 3%, and one in ten by over 14%, and it reversed the order's stability against small turns in 9 of the metals."]}, "run_times": {"this_property": ["r²SCAN single point (10 atoms, 160 k-points, spin-polarised, light settings): 9 s on 4 vCPUs (Intel Xeon 6975P-C).", "r²SCAN single point with exchange couplings (10 atoms, 768 k-points, spin-polarised): 9.4 min on 8 vCPUs (Intel Xeon).", "UppASD, classical Heisenberg Monte Carlo temperature scan with the model's ground state and spin waves (4 spins and 3,762 couplings per cell, supercells of some thousands of spins): 11 min on 4 vCPUs (Intel Xeon).", "Together these used 2.0 vCPU-hours."]}}